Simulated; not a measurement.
{"formula": "Hf5Si4", "space_group": "P4_12_12", "property": "vacancy", "of": {"defect": "Hf vacancy", "site": ["Hf", "4a", 0.1745, 0.1745, 0], "charge": 0}, "method": {"name": "r²SCAN supercell, relaxed in a fixed cell", "program": "dft", "known_error": "In 25 pure metals the vacancy's energy was 0.3 eV from the measured one on average and up to 1.1 eV off; no alloy or metallic compound was checked, and of magnetic compounds only two oxides, whose O vacancies were 0.3 and 0.9 eV too high."}, "notes": ["It is in a supercell of 72 atoms that repeats every 10.0 Å.", "Its cell was run without spin, so no moment was looked for.", "In the compound the chemical potential of Hf is at most its element's, and wherever it is lower, the vacancy costs less by as much.", "An element's sites are numbered in the order in which the structure lists them.", "The values leave out spin–orbit coupling."], "caution": "The crystal's structure or ground state is in some doubt; see the notes after the results.", "values": {"formation_energy_with_its_atom_put_in_its_element_eV": 3.08, "the_same_with_no_atom_moved_eV": 3.29, "element_as": "hcp Hf (space group P6_3/mmc)", "change_of_net_moment_muB": null}, "structure": {"cell": {"a": 7.036, "c": 12.838}, "sites": [["Hf", "4a", 0.1745, 0.1745, 0], ["Hf", "8b", 0.0007, 0.8533, 0.1235], ["Hf", "8b", 0.002, 0.6524, 0.7165], ["Si", "8b", 0.0484, 0.3016, 0.8132], ["Si", "8b", 0.1464, 0.7958, 0.9271]], "relaxed_in": "r²SCAN", "starting_structure": "a calculated one from the Materials Project"}, "ground_state": {"method": "r²SCAN", "program": "dft", "energy_above_hull_meV_per_atom": 6, "magnetic_order": "none"}, "notes_on_the_results": {"notes": ["Of the sites that DFT relaxed, the cheapest is Hf1.", "Relaxing moves the nearest atoms: 6 Si by up to 0.11 Å outwards; 4 Hf by 0.08 Å inwards on average.", "A learned potential (PET-OMat) gave DFT its first guesses, and found no other low minimum by pushing the atoms around this vacancy. Also relaxed: Hf2, 0.29 eV higher (its largest move is Si's 0.15 Å); Hf3, 0.98 eV higher (its largest move is Si's 0.15 Å). That comparison is only on the relaxation's coarser k-points.", "The remaining notes are on the crystal's structure and ground state.", "Learned potentials relaxed some other structures of this formula and put them higher, and DFT didn't calculate them, so one may still be lower."]}, "run_times": {"this_property": ["The learned potential PET-OMat, relaxations of a supercell with a vacancy (71 atoms, 3 defect positions): 33 s on 16 vCPUs (AMD EPYC).", "r²SCAN relaxation in a fixed cell (71 atoms, 3×3×3 k-mesh, 6 steps): 10 s on one H100 GPU.", "r²SCAN relaxation in a fixed cell, 3 runs (3×3×3 k-mesh): from 1.8 min (72 atoms, 4 steps) to 3.3 min (71 atoms, 5 steps) on 16 vCPUs (AMD EPYC), summing to 7.6 min.", "r²SCAN single point, 3 runs: from 60 s (36 atoms, 54 k-points) to 17 min (71 atoms, 3×3×3 k-mesh) on 4 vCPUs, summing to 21 min.", "r²SCAN single point, 2 runs (71 atoms, 3×3×3 k-mesh): 72 s to 2.0 min each on 16 vCPUs (AMD EPYC).", "r²SCAN single point (71 atoms, 108 k-points): 10 s on one H100 GPU.", "Together these used 4.4 vCPU-hours and 20 s of an H100.", "Its runs, timed or not, include those on the perfect crystal, but not any shared ones behind its element's energy."]}}